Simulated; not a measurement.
{"material": "amorphous SiO₂/largely crystalline HfO₂ with an oxide layer of 75% La and 25% Tc", "family": "dipole layers between amorphous silica and largely crystalline hafnia", "design": {"dopant": "La", "codopant": "Tc", "share": 25}, "added_cations_1e14_per_cm2": {"La": 5.44, "Tc": 1.81}, "method": "Learned potentials made this structure. NEP89 quenched the two films, and PET-MAD relaxed them, and then, with every mass set to 25 u, melted the middle of the stack at 5000 K, held it at 3200 K for 4.5 ps, cooled it to 1400 K in 9 ps and then to 100 K, and relaxed it. r²SCAN at 500 eV (PAW, Γ point, dipole correction) then relaxed it for up to 12 steps, towards 0.12 eV/Å. Atoms tagged 0 stayed where the potentials put them, and those tagged 2 moved as one body. The undoped stacks' and crystalline oxides' values were calculated beforehand in the DFT code, with the same PAW files. A threshold shift is the vacuum step of a blank, which is the same stack with a layer of HfO₂, less this stack's. In trials with Tc alone, no chain of bonds joined the silica to the hafnia in 8 of 11 cells. The shift of such a cell is that of two separate faces with the oxide between them, and not of a bonded gate stack.", "check_against_measurements": "This method missed its check: for six elements, differences between mean shifts were 0.32 V off, where 0.25 was allowed and predicting no change gives 0.44. That supports a large change's direction, and not its size. The other quantities are unchecked. No measured shift was compared for Tc.", "limits": "There is no silicon channel, gate metal or fixed charge, and the layer was put at the interface by hand. The potentials have no explicit long-range electrostatics. PET-MAD's energies favour large dipoles more than r²SCAN's do, so it probably exaggerates differences between layers. The slab's free faces can set its gap. The melt's height is fixed by an assumed volume for each oxide, which the added thickness mostly repeats.", "note": "This is one small glass. Its step scatters from glass to glass by 0.6 to 1.2 V, depending on the layer, so only the mean of many is a prediction. A state's shares are as the DFT code divides it among the atoms, and another division would give other shares.", "zero_of_the_shifts": "The blank only adds HfO₂ to HfO₂, which should shift nothing, yet its vacuum step lies 0.26 ± 0.05 V from that of the stack with no layer, for an unknown cause. So the zero of these shifts is unsure by about that much, and those from the blank were mostly more negative than the measured ones.", "threshold_shift_of_all_cells_V": {"mean": -0.511, "standard_error": 0.071, "cells": 113, "mean_from_the_stack_with_no_layer": -0.247}, "r2SCAN": {"vacuum_step_hafnia_less_silica_eV": -1.445, "slab_gap_eV": 1.824, "highest_filled_state_shares": {"O": 0.94, "Si": 0.01, "Hf": 0.01, "La": 0.04, "Tc": 0.0}, "lowest_empty_state_shares": {"O": 0.5, "Si": 0.0, "Hf": 0.0, "La": 0.02, "Tc": 0.48}, "threshold_shift_V": -0.048, "largest_force_left_eV_per_angstrom": 0.118, "dopants": {"La": {"effective_coordination_number": 5.04, "oxygen_bond_angstrom": 2.4, "share_of_its_oxygens_on_Si": 0.17, "share_of_its_oxygens_on_Hf": 0.54}, "Tc": {"effective_coordination_number": 3.97, "oxygen_bond_angstrom": 1.718, "share_of_its_oxygens_on_Si": 0.0, "share_of_its_oxygens_on_Hf": 0.12}}, "Si_O_Si_bridges": 46, "oxygens_on_one_Si": 4, "O_O_bonds": 0}, "HSE06_on_that_structure": {"vacuum_step_hafnia_less_silica_eV": -1.556, "slab_gap_eV": 2.759}, "structure_from_the_learned_potentials": {"cell_angstrom": [10.5, 10.5, 30.0], "elements": "O Si Si O O Si Si O O Si O O Si O O O O O Si O O O O O O O O O Si O O Si O O O Si Si O O O Si O O O Si O O Si O O Si Si Si O Si O O O O Si O O Si Si Si O Si Si O O O O Hf Hf O Hf Hf O O O Hf Hf O O O O O O O O O O Hf O O O Hf Hf Hf O O O O O O Hf O Hf O O O O O O O O O Hf Hf Hf O O O Hf O O O Hf O O Hf Hf Hf O O Hf O O Hf O O Hf O Hf O O O O O O La O O O O O O La La O La Tc Tc La O O O La", "tags": "100010111110100100110000101010101110111100001000010111000110101000100110121112112212122212122221121221112221121211222221211111121211212222111122111111111111111111111111", "positions_angstrom": [[10.36, 0.19, 9.828], [2.773, 7.508, 6.006], [5.548, 6.995, 6.811], [3.584, 1.217, 7.752], [2.662, 1.857, 10.009], [3.217, 6.475, 8.517], [0.047, 5.031, 10.47], [2.76, 2.919, 12.319], [4.132, 10.135, 9.939], [4.561, 9.983, 11.511], [8.292, 2.546, 9.035], [2.497, 7.604, 7.606], [2.345, 1.437, 12.851], [8.548, 8.969, 5.849], [0.393, 4.509, 6.585], [9.869, 5.711, 15.15], [6.854, 7.806, 7.323], [10.115, 5.268, 8.948], [3.904, 1.104, 9.294], [4.667, 8.445, 11.992], [9.142, 8.653, 8.419], [6.147, 5.694, 6.049], [2.276, 0.732, 5.619], [8.913, 0.657, 7.386], [1.274, 3.976, 10.47], [10.33, 0.14, 5.241], [0.864, 0.948, 12.232], [8.212, 4.478, 7.292], [10.007, 0.756, 11.315], [4.796, 1.503, 5.469], [9.132, 4.503, 11.061], [2.027, 4.667, 6.539], [2.865, 6.777, 10.072], [8.922, 10.221, 11.965], [5.249, 1.94, 9.627], [0.05, 9.358, 8.839], [5.441, 3.541, 9.52], [1.839, 8.37, 12.155], [7.185, 8.479, 11.858], [3.699, 2.553, 16.963], [6.69, 4.342, 6.75], [7.545, 0.778, 5.125], [4.416, 7.71, 5.854], [2.776, 3.269, 6.129], [7.444, 9.99, 11.281], [5.593, 3.934, 7.892], [2.401, 5.958, 5.571], [9.656, 5.201, 7.401], [9.346, 6.672, 6.79], [9.058, 2.091, 11.369], [8.824, 0.057, 5.854], [2.707, 3.31, 10.73], [1.597, 7.492, 10.867], [0.874, 8.316, 9.687], [1.202, 10.078, 5.946], [2.55, 5.073, 8.027], [4.798, 6.534, 8.171], [0.532, 6.313, 11.276], [4.048, 4.116, 10.2], [6.364, 1.635, 5.882], [6.724, 3.816, 10.511], [6.475, 1.238, 7.464], [8.272, 3.238, 10.515], [3.366, 1.736, 6.236], [7.773, 1.135, 8.448], [0.888, 9.844, 7.537], [5.982, 8.036, 12.941], [8.456, 7.984, 7.114], [6.737, 3.186, 5.637], [6.294, 6.544, 13.431], [7.526, 0.064, 9.708], [1.851, 8.677, 5.353], [4.47, 3.295, 20.804], [4.54, 2.199, 24.449], [4.725, 7.155, 19.003], [8.037, 3.204, 20.71], [1.064, 8.7, 20.774], [2.789, 1.051, 24.873], [6.24, 7.33, 21.062], [8.132, 9.732, 19.147], [2.787, 10.116, 23.346], [6.293, 10.115, 23.344], [2.922, 2.17, 20.332], [4.54, 3.452, 22.867], [7.976, 4.612, 19.223], [6.292, 8.742, 24.814], [9.79, 8.741, 24.825], [8.051, 8.704, 22.862], [0.783, 1.978, 18.97], [2.788, 6.303, 24.874], [6.381, 9.838, 21.136], [4.54, 0.727, 23.058], [9.788, 4.861, 23.35], [8.04, 5.98, 23.054], [6.291, 1.05, 24.872], [9.475, 0.608, 17.191], [8.027, 8.475, 20.774], [4.54, 7.45, 24.446], [2.922, 5.791, 19.288], [1.032, 8.704, 22.862], [8.042, 3.454, 22.865], [0.812, 9.746, 19.08], [2.783, 9.793, 21.238], [7.822, 0.404, 14.949], [1.039, 0.731, 23.057], [2.786, 4.863, 23.352], [4.538, 5.977, 23.059], [1.079, 3.23, 20.628], [2.797, 4.616, 21.212], [6.291, 3.492, 24.82], [2.526, 7.304, 15.036], [8.042, 0.73, 23.054], [6.172, 0.59, 17.285], [9.758, 9.898, 21.207], [1.039, 3.452, 22.87], [2.786, 8.743, 24.814], [6.29, 6.302, 24.873], [8.042, 2.197, 24.448], [6.29, 4.864, 23.349], [6.289, 5.914, 19.644], [4.541, 8.702, 22.862], [9.946, 7.373, 20.723], [2.61, 7.41, 20.424], [6.47, 0.514, 19.218], [0.126, 8.411, 15.714], [4.613, 10.007, 19.262], [9.72, 4.582, 21.179], [8.041, 7.45, 24.445], [8.124, 1.817, 19.2], [9.786, 3.49, 24.824], [9.662, 5.822, 19.466], [0.889, 6.588, 16.062], [1.036, 7.451, 24.446], [1.034, 4.825, 19.327], [9.787, 6.298, 24.874], [9.79, 10.112, 23.348], [9.79, 1.046, 24.875], [1.037, 5.978, 23.058], [4.511, 8.601, 20.664], [4.614, 4.591, 19.238], [10.126, 1.856, 14.807], [9.806, 0.726, 19.517], [2.79, 3.492, 24.825], [1.039, 2.197, 24.452], [10.233, 6.735, 17.784], [2.493, 4.369, 15.163], [3.492, 0.32, 12.398], [7.04, 7.078, 16.362], [5.0, 5.001, 16.233], [6.323, 4.596, 21.236], [2.681, 0.576, 18.4], [9.833, 2.101, 21.033], [2.521, 6.25, 17.434], [7.923, 7.12, 19.183], [7.999, 2.97, 16.091], [2.419, 1.187, 14.429], [6.033, 0.204, 11.8], [5.101, 0.459, 15.24], [7.68, 5.481, 14.928], [4.871, 2.934, 14.482], [4.427, 7.564, 16.361], [3.953, 3.723, 15.706], [8.832, 1.493, 15.81], [8.68, 8.426, 17.089], [6.045, 2.105, 20.472], [3.521, 9.737, 16.384], [5.654, 8.916, 14.313], [1.724, 9.254, 14.219]]}, "structure_after_r2SCAN": {"cell_angstrom": [10.5, 10.5, 30.0], "elements": "O Si Si O O Si Si O O Si O O Si O O O O O Si O O O O O O O O O Si O O Si O O O Si Si O O O Si O O O Si O O Si O O Si Si Si O Si O O O O Si O O Si Si Si O Si Si O O O O Hf Hf O Hf Hf O O O Hf Hf O O O O O O O O O O Hf O O O Hf Hf Hf O O O O O O Hf O Hf O O O O O O O O O Hf Hf Hf O O O Hf O O O Hf O O Hf Hf Hf O O Hf O O Hf O O Hf O Hf O O O O O O La O O O O O O La La O La Tc Tc La O O O La", "tags": "100010111110100100110000101010101110111100001000010111000110101000100110121112112212122212122221121221112221121211222221211111121211212222111122111111111111111111111111", "positions_angstrom": [[10.33, 0.182, 9.806], [2.773, 7.508, 6.006], [5.548, 6.995, 6.811], [3.584, 1.217, 7.752], [2.634, 1.865, 9.964], [3.217, 6.475, 8.517], [0.039, 5.038, 10.47], [2.718, 2.873, 12.261], [4.09, 10.126, 9.875], [4.515, 9.913, 11.43], [8.309, 2.541, 9.027], [2.497, 7.604, 7.606], [2.302, 1.39, 12.773], [8.548, 8.969, 5.849], [0.393, 4.509, 6.585], [9.761, 5.382, 14.658], [6.854, 7.806, 7.323], [10.115, 5.268, 8.948], [3.89, 1.114, 9.284], [4.63, 8.352, 11.784], [9.142, 8.653, 8.419], [6.147, 5.694, 6.049], [2.276, 0.732, 5.619], [8.913, 0.657, 7.386], [1.263, 3.989, 10.454], [10.33, 0.14, 5.241], [0.839, 0.887, 12.158], [8.212, 4.478, 7.292], [9.958, 0.721, 11.292], [4.796, 1.503, 5.469], [9.132, 4.48, 11.06], [2.027, 4.667, 6.539], [2.856, 6.743, 10.067], [8.874, 10.167, 11.913], [5.237, 1.936, 9.641], [0.05, 9.358, 8.839], [5.432, 3.538, 9.518], [1.874, 8.45, 12.023], [7.161, 8.372, 11.649], [3.661, 2.293, 16.608], [6.69, 4.342, 6.75], [7.545, 0.778, 5.125], [4.416, 7.71, 5.854], [2.776, 3.269, 6.129], [7.408, 9.921, 11.21], [5.593, 3.934, 7.892], [2.401, 5.958, 5.571], [9.656, 5.201, 7.401], [9.346, 6.672, 6.79], [9.006, 2.059, 11.378], [8.824, 0.057, 5.854], [2.687, 3.311, 10.695], [1.593, 7.485, 10.822], [0.858, 8.273, 9.634], [1.202, 10.078, 5.946], [2.55, 5.073, 8.027], [4.798, 6.534, 8.171], [0.521, 6.326, 11.275], [4.04, 4.111, 10.189], [6.364, 1.635, 5.882], [6.722, 3.796, 10.512], [6.475, 1.238, 7.464], [8.268, 3.224, 10.503], [3.366, 1.736, 6.236], [7.773, 1.135, 8.448], [0.888, 9.844, 7.537], [5.944, 7.842, 12.673], [8.456, 7.984, 7.114], [6.737, 3.186, 5.637], [6.178, 6.307, 13.026], [7.496, 0.059, 9.676], [1.851, 8.677, 5.353], [4.42, 3.024, 20.29], [4.484, 1.901, 23.93], [4.651, 6.864, 18.494], [7.981, 2.92, 20.202], [1.005, 8.412, 20.258], [2.733, 0.753, 24.354], [6.177, 7.037, 20.535], [8.073, 9.433, 18.643], [2.731, 9.819, 22.827], [6.236, 9.817, 22.825], [2.869, 1.896, 19.846], [4.483, 3.154, 22.348], [7.921, 4.311, 18.71], [6.236, 8.444, 24.295], [9.734, 8.444, 24.306], [7.994, 8.406, 22.344], [0.727, 1.692, 18.474], [2.731, 6.006, 24.355], [6.334, 9.546, 20.636], [4.484, 0.43, 22.539], [9.731, 4.564, 22.831], [7.983, 5.682, 22.535], [6.234, 0.752, 24.353], [9.38, 0.342, 16.708], [7.979, 8.177, 20.264], [4.483, 7.152, 23.927], [2.859, 5.505, 18.793], [0.975, 8.406, 22.344], [7.986, 3.156, 22.346], [0.751, 9.453, 18.561], [2.724, 9.516, 20.704], [7.695, 0.171, 14.477], [0.982, 0.433, 22.538], [2.73, 4.565, 22.833], [4.482, 5.679, 22.54], [1.019, 2.938, 20.123], [2.749, 4.338, 20.702], [6.235, 3.194, 24.301], [2.422, 7.083, 14.612], [7.985, 0.433, 22.535], [6.176, 0.343, 16.827], [9.702, 9.608, 20.696], [0.982, 3.155, 22.351], [2.729, 8.445, 24.295], [6.233, 6.004, 24.354], [7.985, 1.9, 23.929], [6.233, 4.566, 22.83], [6.234, 5.624, 19.107], [4.484, 8.404, 22.344], [9.907, 7.084, 20.199], [2.547, 7.128, 19.915], [6.425, 0.224, 18.759], [0.001, 8.095, 15.293], [4.587, 9.695, 18.751], [9.658, 4.286, 20.673], [7.985, 7.152, 23.926], [8.069, 1.522, 18.727], [9.729, 3.192, 24.305], [9.608, 5.52, 18.96], [0.801, 6.254, 15.559], [0.98, 7.153, 23.928], [0.976, 4.526, 18.836], [9.73, 6.0, 24.356], [9.734, 9.814, 22.829], [9.733, 0.749, 24.356], [0.981, 5.68, 22.54], [4.448, 8.299, 20.147], [4.553, 4.308, 18.719], [9.947, 1.691, 14.394], [9.752, 0.437, 19.014], [2.733, 3.195, 24.306], [0.982, 1.899, 23.933], [10.145, 6.393, 17.268], [2.3, 4.116, 14.85], [3.486, 0.271, 12.361], [6.933, 6.64, 15.981], [4.808, 4.724, 15.813], [6.265, 4.317, 20.714], [2.624, 0.299, 17.966], [9.784, 1.809, 20.534], [2.407, 5.974, 16.97], [7.881, 6.82, 18.701], [7.791, 2.712, 15.691], [2.354, 1.196, 14.352], [5.996, 0.107, 11.776], [5.063, 0.27, 14.853], [7.575, 5.111, 14.46], [4.761, 2.709, 14.085], [4.355, 7.271, 15.903], [3.783, 3.435, 15.312], [8.665, 1.257, 15.383], [8.565, 8.078, 16.597], [5.983, 1.82, 19.981], [3.433, 9.494, 15.922], [5.674, 8.645, 14.094], [1.652, 9.181, 14.125]]}, "run_times": ["melt and quench of 2 cells with the learned potential PET-MAD, 64 runs (168 atoms): 2,134 to 11,784 s each on 4 vCPUs (AMD EPYC, Intel Xeon).", "r²SCAN relaxation, 128 runs (168 atoms): 155 to 1,141 s each on 16 vCPUs (AMD EPYC, Intel Xeon).", "HSE06 single point, 4 runs (168 atoms): 984 to 2,833 s each on 16 vCPUs (AMD EPYC, Intel Xeon)."]}